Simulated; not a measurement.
{"property": "binding of a point defect to a dislocation", "host": "GaN", "host_structure": "wurtzite", "dislocation": "threading mixed (a+c) dislocation", "burgers_vector": "1/3⟨11-23⟩, 6.08 Å long", "line": "[0001]", "glide_plane": "{1-100}", "form": "a bonding from a further search, split or spread over 8 Å", "defect": "Be in place of Ga", "series": ["Substitutes for Ga, and its vacancy, at the threading mixed (a+c) dislocation in GaN, by defect", "Be in place of Ga at the dislocations of GaN, by dislocation"], "definition": "The defect's energy in the perfect crystal less that at its best place found at the core, each over the same cell without it, so that a positive value means attraction. The defect is defined by the atoms added and removed, and may take any shape. The main value has the Fermi level at the middle of each method's own gap, and on each side the charge that HSE06 makes stable there, among those found. The cores' own bands keep their filling.", "cell": "A periodic cell of 672 atoms, 10.4 Å long along the line, has two straight dislocations of opposite sign. Each lies 17 Å from the nearest other, and the cell was strained to cancel its mean stress, except along the line. One dislocation takes the defect.", "method": "Plane-wave PAW DFT in our DFT code, at 0 K, with no vibrations or spin–orbit coupling. Every run has a cutoff of 330 eV (the middle of its fade, and below the program's default for many elements) and Gaussian smearing of 0.01 eV. r²SCAN relaxed the structures, at its own lattice. The values in HSE06 and a dielectric-dependent r²SCAN hybrid (18.4% exact exchange, which is 1/ε∞ in r²SCAN) are single points on those. Each supercell's energy follows our DFT code's search for lower electronic states, magnetic ones included. The reference is a perfect supercell of 672 atoms with the same length along the line. Forces are under 0.02 eV/Å, at the k-point (¼, ¼, ¼). Charged cells have Kumagai and Oba's correction, with r²SCAN's static permittivity (a mean of 9.9), and the two cells are aligned by the potential at the atoms farthest from the cores. A charge counts only where our own test finds its carriers bound to the defect, and not spread through the cell or along a core. A carrier that only a hybrid's own relaxation would trap is missed.", "search": "At the core the learned potential PET-MAD made 64 relaxations, from unlike sites and from random leaps. At each charge of the main search another learned potential relaxed 44 starts. DFT relaxed 9 structures: the lowest of those and some sites picked for their strain or bonding, and at other charges its own lowest. The perfect crystal was searched likewise, with 8 in DFT.", "known_errors": "This kind of calculation missed its small check against measurements. In Si, r²SCAN binds neutral O 44% and neutral B 90% more strongly than measured, and neutral Au 53% more weakly, though measurements average over sites. A weaker check of sites, mostly against images of nitride alloys, passed with 9 of 10: in eight cases in GaN, AlN and diamond (four from one experiment) r²SCAN puts the solute on the observed side of the core, as its size alone would, and in GaN it picks the dislocation that gathers more Al, but not the one that gathers more Mg. Binding energies in other hosts, and the charge levels, are unchecked. In 15 repeats, a cell with 1.8 times the atoms changed r²SCAN's binding by 0.025 eV (3%) on average, and by up to 0.08 eV (20%) for a charged dopant in GaAs. In 5, a longer line changed it by 0.016 eV (1%) on average. In 29 random cases, two searches from different seeds, one twice as wide and neither with exchanges of atoms, gave main values within 0.05 eV in 25. For a vacancy and an interstitial in SiC they differed by 0.6 and 0.7 eV (19 and 66%). In 6 cases the energy at some charge differed by over 0.1 eV, so the other charges and the levels are less sure. On 67 bindings in 14 semiconductors, r²SCAN in VASP differed by 0.024 eV (2%) on average, and at most by 0.18 eV (43%), for Cu in InP. That leaves out five in which VASP ended in another spin state, and those in which it gave no value. In 58 tests of r²SCAN, PBEsol and RPBE on small cells, these settings gave forces within 0.5% of those at 600 eV with the default cores.", "charge": {"at_the_core": -1, "in_the_perfect_crystal": -1}, "binding_energy_eV": {"r²SCAN": 1.58, "HSE06": 1.67, "dielectric-dependent r²SCAN hybrid": 1.73}, "by_charge": {"+1": {"r²SCAN at the core": "not calculated", "r²SCAN in the perfect crystal": "leaves holes in a band"}, "0": {"r²SCAN at the core": "3 N at 1.59–1.72 Å, 1.0 μB", "r²SCAN in the perfect crystal": "3 N at 1.72 Å, 1.0 μB, and metastable, as freeing carriers to a band gains 0.09 eV"}, "−1": {"r²SCAN at the core": "3 N at 1.59–1.73 Å, 0.0 μB", "r²SCAN in the perfect crystal": "4 N at 1.83 Å, 0.0 μB", "binding_eV": {"r²SCAN": 1.58, "HSE06": 1.67}}}, "charge_levels": {"about": "Transitions between the charges that count, in eV above the perfect crystal's valence edge, so with no shallow, hydrogen-like ones. HSE06 has only the charges that r²SCAN makes stable in or near its gap, at the core or in the crystal. The core's are given only within the window in which the clean core stays neutral, as judged by the clean array's bands and by opening or forming a bond to trap two carriers, with like trials of one.", "r²SCAN": {"crystal's_gap": 2.37, "in_the_perfect_crystal": "none found", "at_the_core": {"0/−1": 0.79}}, "HSE06": {"crystal's_gap": 3.21, "in_the_perfect_crystal": {"0/−1": 0.39}, "at_the_core": {"0/−1": 1.26}}}, "by_place": {"about": "r²SCAN's binding at each unlike place that it relaxed, with the charge −1 there and in the perfect crystal.", "columns": ["x from the core's middle (Å)", "y", "the clean site's volume (% over the crystal's)", "nearest atoms", "binding (eV)"], "rows": [[0.2, 4.8, 8.5, "3 N at 1.59–1.73 Å", 1.58], [2.8, -2.8, 10.3, "3 N at 1.65–1.72 Å", 1.18], [2.7, -0.7, 1.3, "3 N at 1.60–1.69 Å"], [1.0, -4.1, 16.0, "3 N at 1.66–1.82 Å"], [1.6, 5.3, -7.8, "3 N at 1.66–1.74 Å", 0.62], [-9.2, 9.7, 0.1, "4 N at 1.81–1.84 Å", 0.02, "between the dislocations"]]}, "structures_in_r²SCAN": {"about": "Of the main states. Atoms are given in Å from the guest, with z along the line, and at the core y normal to {1-100}. The crystal's nearest neighbours are 1.95 Å apart. A Löwdin charge depends on its basis, and suits only a comparison of the two places.", "clean_core": {"period_ang": 5.18, "in_5.18_ang_of_line": {"rings_of_3_4_5_or_7_atoms": {"4": 2}, "atoms_without_their_four_usual_neighbours": {"Ga bonded to 3 N": 2, "N bonded to 3 Ga": 2}}, "shortest_and_longest_bonds_ang": {"Ga–N": [1.84, 2.31]}, "least_and_greatest_bond_angle_deg": [81, 143]}, "at_the_core": {"ang_from_the_core's_middle": 4.8, "side": "the extra half-plane's (compressed)", "clean_site's_Voronoi_volume_percent_over_the_crystal's": 8.5, "clean_site's_neighbours": {"N": 3}, "electron's_potential_energy_at_the_clean_site_over_the_far_atoms'_eV": -0.65, "nearest_atoms": "3 N at 1.59–1.73 Å", "ang_off_its_site": 0.27, "host_atoms_that_moved_over_0.3_bonds": 0, "Lowdin_charge_e": 1.58, "moment_added_to_the_cell_muB": 0.0, "charge_correction_eV": 0.04, "atoms": ["Be 0.00 0.00 0.00", "N -1.45 0.48 -0.44", "N -0.07 -0.49 1.59", "N 1.33 0.42 -1.03", "Ga 1.54 0.33 2.06", "Ga -1.48 2.27 0.15", "Ga -1.35 0.40 -2.34", "Ga 1.60 2.21 -0.35", "Ga -0.57 -2.43 1.35", "Ga -2.83 -0.46 0.65", "Ga -1.38 0.42 2.76", "Ga 2.97 -0.52 -0.82", "N 1.56 2.20 1.59", "N 0.00 3.18 -0.74", "N 3.05 -0.47 1.10", "N 1.16 -3.01 0.62", "N -2.38 -2.30 0.45", "Ga 1.53 0.34 -2.98", "N -1.55 2.23 2.09", "N -0.04 -0.60 -3.41", "Ga 1.08 -3.05 -1.32"]}, "in_the_perfect_crystal": {"nearest_atoms": "4 N at 1.83 Å", "ang_off_its_site": 0.0, "host_atoms_that_moved_over_0.3_bonds": 0, "Lowdin_charge_e": 1.56, "moment_added_to_the_cell_muB": 0.0, "charge_correction_eV": 0.05, "atoms": ["Be 0.00 0.00 0.00", "N 1.49 -0.86 -0.60", "N 0.00 1.72 -0.60", "N -1.49 -0.86 -0.60", "N 0.00 0.00 1.83", "Ga 0.00 1.79 2.54", "Ga 1.55 -0.90 2.54", "Ga -1.55 -0.90 2.54", "Ga -1.56 -0.90 -2.54", "Ga 1.56 -0.90 -2.54", "Ga 0.00 1.80 -2.54", "Ga 1.55 2.70 -0.01", "Ga -1.55 2.70 -0.01", "Ga 1.56 -2.70 -0.01", "Ga -3.12 0.00 -0.01", "Ga 3.12 0.00 -0.01", "Ga -1.56 -2.70 -0.01", "N 0.00 0.00 -3.26"]}}, "run_times": ["r²SCAN relaxation of the host alone in the dipole's cell, with a search for lower electronic states, in our DFT code (672 atoms): 1,044 s on 32 vCPUs (AMD EPYC).", "a search of a defect's sites and shapes, with the learned potential PET-MAD, 2 runs (672 atoms): 195 to 201 s each on 16 vCPUs (AMD EPYC, Intel Xeon).", "r²SCAN relaxation of the defect in the dipole's cell, with a search for lower electronic states, in our DFT code, 9 runs (672 atoms): 40 to 99 s each on one H100.", "relaxations with a learned potential, and not DFT, 6 runs (672 atoms): 4 to 11 s each on one shared H100.", "HSE06 single point of the defect in the dipole's cell, with a search for lower electronic states, in our DFT code, 2 runs (672 atoms): 90 to 113 s each on one H100.", "HSE06 single point of the host alone in the dipole's cell, with a search for lower electronic states, in our DFT code (672 atoms): 86 s on one H100.", "r²SCAN relaxation of carriers that the clean core traps, in the dipole's cell, with a search for lower electronic states, in our DFT code, 10 runs (672 atoms): 954 to 6,471 s each on 32 vCPUs (AMD EPYC, Intel Xeon).", "r²SCAN relaxation of the host after the guest has left, in the dipole's cell, with a search for lower electronic states, in our DFT code (672 atoms): 1,127 s on 32 vCPUs (AMD EPYC).", "HSE06 single point of carriers that the clean core traps, in the dipole's cell, with a search for lower electronic states, in our DFT code, which lacked memory, which ended unfinished: 1,293 s on 60 vCPUs (Intel Xeon).", "HSE06 single point of carriers that the clean core traps, in the dipole's cell, with a search for lower electronic states, in our DFT code (672 atoms): 4,823 s on 32 vCPUs (Intel Xeon).", "dielectric-dependent r²SCAN hybrid single point of the defect in the dipole's cell, with a search for lower electronic states, in our DFT code (672 atoms): 107 s on one H100.", "dielectric-dependent r²SCAN hybrid single point of the host alone in the dipole's cell, with a search for lower electronic states, in our DFT code (672 atoms): 103 s on one H200.", "r²SCAN relaxation of the host alone in the perfect supercell, with a search for lower electronic states, in our DFT code (672 atoms): 531 s on 32 vCPUs (AMD EPYC).", "r²SCAN relaxation of the defect in the perfect supercell, with a search for lower electronic states, in our DFT code, 8 runs (672 atoms): 37 to 81 s each on one H100.", "HSE06 single point of the defect in the perfect supercell, with a search for lower electronic states, in our DFT code, 2 runs (672 atoms): 82 to 86 s each on one H100.", "HSE06 single point of the host alone in the perfect supercell, with a search for lower electronic states, in our DFT code (672 atoms): 81 s on one H100.", "dielectric-dependent r²SCAN hybrid single point of the defect in the perfect supercell, with a search for lower electronic states, in our DFT code (672 atoms): 106 s on one H100.", "dielectric-dependent r²SCAN hybrid single point of the host alone in the perfect supercell, with a search for lower electronic states, in our DFT code (672 atoms): 99 s on one H200."]}